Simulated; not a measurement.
{"formula": "Sc6Al2CN", "space_group": "Fm-3m", "property": "relaxed structure and formation energy", "method": {"name": "r²SCAN", "program": "dft", "known_error": "On alloys and other crystals with few anions or none in our tests, it missed measured formation enthalpies by 0.05 eV per atom and volumes by 1.5% on average. Its competing phases and elements may have used any of our builds. Put on one zero, their energies agreed within 0.13 meV per atom in nine of ten, but about one magnetic run in fifty ended in another state."}, "notes": ["A learned potential took the relaxation's first steps, and DFT finished it. No distortion of lower symmetry was looked for, except any that an order of spins or orbitals brings, so the crystal may be unstable against one.", "The hull is built from a list of measured and predicted phases of these elements, in the same method. Most of those were relaxed by a learned potential and then loosely by DFT, which in a few left the potential's cell as it was.", "In our tests the cohesive energies of 22 transition metals missed by 0.4 eV per atom on average, and a compound carries its elements' errors in proportion.", "The states at the Fermi level are averaged over about 0.1 eV.", "Our list of phases has no other structure of this formula, so none was compared."], "values": {"formation_energy_eV_per_atom": -0.957, "energy_above_hull_meV_per_atom": 0, "cohesive_energy_eV_per_atom": 5.33, "band_gap_eV": 0.0, "states_at_fermi_level_per_eV_per_atom": 0.32, "unenhanced_sommerfeld_coefficient_mJ_per_K2_per_mol_of_atoms": 0.76, "density_g_per_cm3": 3.29, "volume_Å3_per_atom": 17.64, "magnetic_order": "none", "dimensions_of_bonding": 3, "is_polar": false, "nearest_neighbours_Å": {"Sc–N": 2.22, "Sc–C": 2.23, "Sc–Al": 3.15}, "neighbours": {"Sc": "1 N at 2.22 Å, 1 C at 2.23 Å (N–Sc–C 180°), 8 Sc (4 at 3.14 and 4 at 3.16 Å) and 4 Al at 3.15 Å", "Al": "12 Sc at 3.15 Å [cuboctahedron]", "C": "6 Sc at 2.23 Å [CSc₆ octahedron]", "N": "6 Sc at 2.22 Å [NSc₆ octahedron]"}, "lowest_mixture_of_other_formulas": [{"formula": "Sc3AlC", "space_group": "Pm-3m", "share_of_atoms": 0.5, "formation_energy_eV_per_atom": -0.695, "structure_is_from": "the Materials Project"}, {"formula": "Sc3AlN", "space_group": "Pm-3m", "share_of_atoms": 0.5, "formation_energy_eV_per_atom": -1.197, "structure_is_by_analogy": true}], "energy_above_that_mixture_meV_per_atom": -11}, "structure": {"cell": {"a": 8.903}, "sites": [["Sc", "24e", 0.2509, 0, 0], ["Al", "8c", 0.25, 0.25, 0.25], ["C", "4a", 0, 0, 0], ["N", "4b", 0.5, 0.5, 0.5]], "relaxed_in": "r²SCAN", "before_relaxation": {"source": "a calculated one from the Alexandria database", "space_group": "Fm-3m", "cell": {"a": 8.929}, "sites": [["Sc", "24e", 0.2508, 0, 0], ["Al", "8c", 0.25, 0.25, 0.25], ["C", "4a", 0, 0, 0], ["N", "4b", 0.5, 0.5, 0.5]]}}, "notes_on_the_results": {"notes": ["The formation energy is relative to hcp Sc (ferromagnetic in r²SCAN, unlike the real metal; the moments lower that metal by about 40 meV per Sc atom), fcc Al, graphite and N₂ molecules.", "The relaxed crystal is itself among the listed phases, one from Alexandria.", "No lower state came from starting with parallel spins."]}, "run_times": {"relaxation_and_ground_state": ["The learned potential PET-MAD, first guess at the structure, which DFT may not use (10 atoms): 17 s on 4 vCPUs (AMD EPYC).", "r²SCAN single point, 5 runs (10 atoms): from 7 s (6×6×6 k-mesh, light settings) to 15 s (6×6×6 k-mesh, spin-polarised, light settings) on 4 vCPUs (Intel Xeon), summing to 59 s.", "r²SCAN relaxation (10 atoms, 6×6×6 k-mesh, 4 steps): 14 s on 4 vCPUs (Intel Xeon).", "r²SCAN single point with band energies (10 atoms, 7×7×7 k-mesh, bands at 68 k-points): 14 s on 4 vCPUs (Intel Xeon).", "Together these used 6.9 vCPU-minutes."]}}